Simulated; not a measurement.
{"formula": "ScTiZn2", "space_group": "P4/mmm", "property": "Bader charges", "method": {"name": "r²SCAN, with Bader's analysis of the density", "program": "our DFT code", "known_error": "In our tests on over 100 crystals, our DFT code's and VASP's mean charges of an element differed by 0.01 e in the median, and by about 0.3 e at most, in perchlorates, where our DFT code's match a calculation with all the electrons."}, "notes": ["A Bader charge is not an oxidation state: in a salt it's usually smaller, and in an alloy it also counts how the atoms share the space.", "Our own script averages the atoms' charges, and gives any maximum of the density on a bond between two like atoms of a non-metal or metalloid to those atoms.", "Electrons between the atoms, as in an electride, count as an atom's unless the density has a maximum there.", "The remaining notes are on the crystal's structure and ground state.", "r²SCAN can give a metal moments that are too large, or that the real one lacks, and can choose the wrong order."], "caution": "The crystal's structure or ground state is in some doubt; see the notes after the results.", "values": {"mean_charges_e": {"Sc": 1.42, "Ti": 1.05, "Zn": -1.23}, "mean_basin_volumes_Å3": {"Sc": 12.1, "Ti": 12.8, "Zn": 21.3}}, "structure": {"cell": {"a": 3.271, "c": 6.312}, "sites": [["Sc", "1a", 0, 0, 0], ["Ti", "1b", 0, 0, 0.5], ["Zn", "2h", 0.5, 0.5, 0.2683]], "relaxed_in": "r²SCAN", "starting_structure": "a calculated one from the Alexandria database"}, "ground_state": {"method": "r²SCAN", "program": "our DFT code", "energy_above_hull_meV_per_atom": 29, "magnetic_order": "antiferromagnetic"}, "notes_on_the_results": {"notes": ["The remaining notes are on the crystal's structure and ground state.", "In its magnetic order, a distortion strains the crystal by up to 0.6%, which is averaged out in the structure that is given."]}, "run_times": {"this_property": ["Our DFT code, r²SCAN single point with Bader charges (8 atoms, 1,600 k-points, spin-polarised): 38 s on 16 vCPUs (AMD EPYC)."]}}